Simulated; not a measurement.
{"material": "amorphous Ti₃₉Ta₃₇Zr₂₄ oxide", "nominal_atomic_percent": {"O": 68.6, "Ta": 11.62, "Ti": 12.24, "Zr": 7.54}, "how_its_cells_were_made": "The learned potential PET-MAD-S 1.6 cooled 6 melts of about 102 atoms (starting temperature 4000 to 4400 K) at 87 to 97 K/ps, with its pressure corrected to DFT's, to 45% of their starting temperature, and then to 300 K in a few ps. VASP, in r²SCAN+rVV10 without spin, then relaxed each glass's atoms and volume at 0 K. Springs kept the hot anions from pairing. So fast a quench leaves more disorder than a real glass has, and the composition may really crystallise or unmix.", "cell": "Number 3 of 6. One cell's values scatter about the glass's.", "atoms_in_the_cell": {"O": 70, "Ta": 12, "Ti": 12, "Zr": 8}, "structure": {"method": "A learned potential's quench, last relaxed in r²SCAN+rVV10 by our DFT code.", "cubic_cell_side_angstrom": 10.967, "positions_angstrom": {"O": [[5.16, 3.03, 3.25], [0.57, 6.38, 3.17], [3.45, 2.05, 1.58], [4.89, 9.04, 8.03], [4.58, 0.46, 3.71], [8.52, 1.68, 0.08], [1.97, 5.58, 5.62], [1.57, 6.37, 0.0], [7.16, 7.54, 6.48], [0.13, 2.65, 0.72], [6.92, 4.92, 10.4], [10.44, 1.98, 8.67], [2.36, 3.01, 10.16], [4.0, 7.33, 9.94], [2.23, 0.85, 8.66], [7.61, 5.14, 7.26], [0.84, 0.06, 0.37], [1.03, 8.54, 6.18], [0.48, 4.65, 9.18], [0.38, 10.27, 4.14], [6.27, 10.15, 6.18], [7.52, 10.8, 3.59], [2.06, 6.61, 8.05], [10.27, 3.12, 3.9], [0.79, 1.54, 6.14], [7.0, 7.43, 9.05], [9.87, 9.38, 2.32], [6.7, 2.61, 8.37], [10.51, 6.58, 7.71], [3.22, 10.32, 5.71], [1.61, 1.45, 3.41], [4.16, 5.82, 3.23], [6.18, 10.48, 9.46], [4.94, 1.76, 10.12], [6.5, 5.36, 2.19], [4.18, 7.36, 6.19], [8.6, 7.06, 2.73], [3.8, 7.94, 1.5], [5.86, 0.51, 1.49], [9.3, 6.0, 5.15], [7.57, 4.1, 4.59], [9.1, 4.3, 1.44], [7.74, 2.43, 2.58], [6.25, 1.73, 5.26], [10.1, 0.87, 2.64], [8.99, 8.78, 4.88], [9.06, 5.96, 9.7], [2.47, 10.12, 2.82], [8.19, 0.29, 8.08], [2.38, 4.03, 3.39], [10.75, 10.43, 7.67], [3.6, 10.1, 0.05], [3.45, 2.06, 5.39], [5.33, 4.6, 5.68], [10.05, 6.78, 0.66], [0.99, 8.57, 1.48], [9.04, 8.53, 7.92], [6.29, 6.62, 4.31], [10.8, 4.23, 6.39], [5.66, 8.86, 2.94], [5.03, 6.01, 8.08], [6.26, 7.2, 0.6], [9.55, 0.56, 5.29], [8.79, 2.7, 6.43], [2.34, 3.5, 7.5], [4.39, 0.98, 7.43], [2.69, 7.82, 4.05], [0.36, 8.21, 9.67], [2.55, 9.07, 8.78], [4.44, 4.82, 10.9]], "Ta": [[3.23, 2.42, 3.5], [5.32, 7.13, 2.33], [0.01, 8.56, 7.83], [9.7, 1.04, 7.24], [6.43, 1.28, 3.11], [5.63, 6.19, 9.93], [9.43, 2.45, 1.53], [1.97, 9.37, 4.75], [3.93, 3.03, 0.05], [2.25, 5.93, 3.89], [4.96, 0.38, 5.73], [1.16, 5.02, 7.45]], "Ti": [[3.65, 7.59, 8.01], [8.49, 6.55, 8.08], [0.65, 10.33, 2.02], [0.06, 6.28, 9.97], [5.65, 6.4, 6.26], [9.21, 10.25, 3.89], [6.03, 4.63, 3.8], [10.43, 7.54, 2.21], [8.14, 7.2, 4.59], [9.44, 4.12, 5.22], [0.06, 1.48, 4.35], [2.45, 1.79, 7.03]], "Zr": [[8.13, 5.85, 0.8], [2.32, 8.2, 10.8], [6.99, 1.3, 9.75], [4.0, 10.58, 9.09], [7.0, 9.29, 7.89], [4.32, 10.06, 1.96], [6.82, 3.37, 6.59], [0.83, 1.68, 10.11]]}}, "density": {"method": "The volume that VASP's r²SCAN+rVV10 gave after the learned potential's quench.", "known_error": "It was 4% from the measured density (root mean square) in 45 oxide glasses and dense films.", "g_per_cm3": 5.79}, "thermal_conductivity": {"method": "Calculated by the harmonic theory of Allen and Feldman, in r²SCAN+rVV10 without spin, by our plane-wave PAW DFT code. That relaxed the cell's atoms again at its volume, to 0.003 eV/Å, and found its force constants by perturbation theory, at 500 eV and Γ. They were interpolated to 4×4×4 wavevectors, with the long-ranged forces of the Born charges. A mode's diffusivity sums its couplings to the others by the heat flux, and we gave that sum's delta function a Gaussian's standard deviation of 1.1 meV, which is four spacings of the lower half of the modes. The modes have Bose–Einstein statistics, and the structure is frozen at every temperature. Anharmonicity, the long free paths of sound waves, any electrons' heat and a film's interfaces are left out.", "known_error": "It usually reads low, and it failed its check on films. For about 55 bulk oxide glasses at room temperature, it gave a median 0.8 of the measured value, and 0.65 to 1.1 for eight in ten. About a quarter of those were measured as diffusivities, which we multiplied by our own heat capacities. For 19 oxide and nitride films the median was 0.8 too, but that range was 0.5 to 1.6, and it predicted the changes between one laboratory's films no better than assuming none. In–Zn and In–Ga–Zn oxides read 0.45 to 0.75, and no oxide of Hf or Zr could be checked. Other temperatures are nearly unchecked, and the cold values can be much lower still, as Si₃N₄'s was at 100 K.", "at_300_k_w_per_m_k": 0.844, "along_x_y_and_z_at_300_k_w_per_m_k": [0.878, 0.837, 0.817], "by_temperature_w_per_m_k": {"100 K": 0.403, "150 K": 0.567, "200 K": 0.689, "250 K": 0.778, "300 K": 0.844, "400 K": 0.929, "500 K": 0.978, "600 K": 1.01}}, "dielectric_response": {"method": "Perturbation theory in r²SCAN+rVV10 by our DFT code, on a shifted 2×2×2 mesh, with the ions' part from the harmonic modes at Γ. One soft mode can dominate that part in a cell.", "known_error": "These weren't themselves checked against measurements. In 356 oxide cells both constants were a median 2% above those of a method in VASP, whose static constant erred by about 25% against measured oxides. That one was 1.6 to 1.8 times too high for five of nine films with much La or Zr, and only 0.4 to 0.6 of the four highest measured constants, those of Nb₂O₅, SrTa₂O₆, LaLuO₃ and a bismuth borate.", "electronic_dielectric_constant": 4.69, "static_dielectric_constant": 24.3, "mean_born_charges_e": {"O": -2.56, "Ta": 6.24, "Ti": 5.01, "Zr": 5.53}}, "run_times": ["r²SCAN+rVV10 relaxation, perturbation theory with a field and Allen–Feldman sums in our DFT code (102 atoms): 643 s on 16 vCPUs (AMD EPYC)."]}